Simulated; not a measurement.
{"formula": "Li2O", "space_group": "P4_2/mnm", "property": "elastic stiffness", "method": {"name": "r²SCAN, from the stresses under strains of about 1% with the atoms relaxed, at 0 K", "program": "dft", "known_error": "In our tests of r²SCAN on semiconductors and insulators without moments, the bulk modulus was typically 6% from the measured one (167 crystals), and the shear modulus 4%, mostly too high (57)."}, "notes": ["The constants are the independent ones, in Voigt's notation, with x along a and y in the plane of a and b.", "The first three moduli are a polycrystal's, as Hill's means of Reuss's and Voigt's bounds, and they give the sound speeds and the Debye temperature. The hydrostatic bulk modulus is a single crystal's, in the limit of zero pressure. The minimum conductivity is Cahill's estimate of what vibrations alone would carry in the same solid fully disordered, at high temperature, and isn't the crystal's.", "An elastically stable crystal can still have unstable vibrations.", "The remaining notes are on the crystal's structure and ground state.", "The gap in r²SCAN is typically 20 to 30% too narrow, by our tests."], "caution": "Some of these results are doubtful; see the notes after them.", "values": {"bulk_modulus_GPa": 71.3, "shear_modulus_GPa": 30.5, "young_modulus_GPa": 80.2, "poisson_ratio": 0.31, "elastically_stable": true, "elastic_constants_GPa": {"C11": 79.0, "C12": 75.3, "C13": 38.3, "C33": 196, "C44": 60.3, "C66": 76.6}, "density_g_per_cm3": 1.77, "hydrostatic_bulk_modulus_GPa": 69.5, "bulk_modulus_bounds_GPa": [69.5, 73.1], "shear_modulus_bounds_GPa": [8.1, 52.9], "universal_anisotropy_index": 28, "bulk_over_shear_modulus": 2.34, "young_moduli_along_x_y_z_GPa": [7.2, 7.2, 177], "linear_compressibilities_along_x_y_z_per_TPa": [5.78, 5.78, 2.84], "longitudinal_sound_speed_km_per_s": 7.95, "transverse_sound_speed_km_per_s": 4.15, "mean_sound_speed_km_per_s": 4.64, "debye_temperature_K": 657, "minimum_lattice_thermal_conductivity_W_per_m_K": 2.0}, "measured": ["Measured on Li2O (Fm-3m): Young's modulus 140 GPa (ceramic).", "Measured on Li2O (anti-fluorite, Fm-3m): bulk modulus 90 GPa.", "Measured on Li2O (Fm-3m): bulk modulus 82 GPa (300 K, from elastic constants by inelastic neutron scattering).", "Measured on Li2O (Fm-3m): density 2013 kg/m³ (298 K).", "Measured on Li2O (Fm-3m): density 2 g/cm³ (293 K)."], "structure": {"cell": {"a": 4.278, "c": 3.06}, "sites": [["Li", "4f", 0.3122, 0.3122, 0], ["O", "2a", 0, 0, 0]], "relaxed_in": "r²SCAN", "starting_structure": "a calculated one from the Open Quantum Materials Database"}, "ground_state": {"method": "r²SCAN", "program": "dft", "energy_above_hull_meV_per_atom": 73, "magnetic_order": "none"}, "notes_on_the_results": {"notes": ["The crystal is so anisotropic that its polycrystal's shear modulus, and what follows from that, is only a rough guide.", "The remaining notes are on the crystal's structure and ground state.", "The crystal lies 73 meV per atom above another structure of this formula, a measured one (COD 4121514) in space group Fm-3m."]}, "run_times": {"this_property": ["r²SCAN relaxation in a fixed cell for the elastic constants, 4 runs (6 atoms, 300 k-points, 3 steps): 7 to 9 s each on 4 vCPUs (AMD EPYC), summing to 30 s."]}}